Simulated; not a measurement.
{"formula": "C12H8N4O14Pr2", "space_group": "C2/c", "property": "refractive index and optical absorption", "method": {"name": "r²SCAN+rVV10 by independent particles, moved to HSE06's gap, without excitons, local fields, phonons or spin–orbit coupling", "program": "our DFT code", "known_error": "We have no test with 4f electrons held in the core, and in our tests on 54 other crystals with direct gaps over 1.2 eV, it missed the refractive index measured below the gap by 3% on average."}, "notes": ["Local fields would lower the index and the absorption most for light polarised perpendicular to its layers. In our tests on four layered semiconductors, that index less the one within the layers was 0.2 to 0.6 too high, so a large birefringence may be half the real one, and a small one many times too small or of the wrong sign. The 4f electrons of Pr are held in the core, so every transition from or to them is missing, and the real crystal can absorb light below these onsets.", "Coordinates of k are in the reciprocal axes of the conventional cell.", "The remaining notes are on the crystal's structure and ground state.", "Pr is calculated as trivalent, with its 4f electrons held in the core, so their moment and levels are left out. Its PAW file is pslibrary's, regenerated with an added f projector that was set by agreement with VASP.", "Pr's filled 4f level can really lie above the anions' bands, and narrow the gap greatly.", "The gap in r²SCAN+rVV10 is usually too narrow, unless a real 4f level lies inside it."], "structure": {"cell": {"a": 21.189, "b": 6.823, "c": 13.26, "beta": 103.52}, "sites": [["Pr", "8f", 0.1497, 0.0681, 0.1184], ["C", "8f", 0.0035, 0.0729, 0.9564], ["C", "8f", 0.0899, 0.47, 0.2669], ["C", "8f", 0.133, 0.3845, 0.4284], ["C", "8f", 0.1388, 0.2331, 0.3612], ["C", "8f", 0.1575, 0.4212, 0.5408], ["C", "8f", 0.1699, 0.038, 0.3784], ["O", "8f", 0.046, 0.1098, 0.613], ["O", "8f", 0.0594, 0.1424, 0.9639], ["O", "8f", 0.1587, 0.4037, 0.0699], ["O", "8f", 0.1705, 0.0585, 0.7966], ["O", "8f", 0.1761, 0.2803, 0.6021], ["O", "8f", 0.1936, 0.026, 0.9673], ["O", "8f", 0.2348, 0.3899, 0.8026], ["N", "8f", 0.1014, 0.469, 0.8658], ["N", "8f", 0.112, 0.29, 0.2609], ["H", "8f", 0.0666, 0.4382, 0.7025], ["H", "8f", 0.0877, 0.3378, 0.8923], ["H", "8f", 0.2179, 0.3937, 0.7273], ["H", "8f", 0.2128, 0.2717, 0.8207]], "relaxed_in": "r²SCAN+rVV10", "starting_structure": "a measured one from the Crystallography Open Database"}, "values": {"refractive_index_at_long_wavelengths": 1.7, "electronic_permittivity": 2.88, "refractive_index_at_589_nm": 1.73, "refractive_index_at_589_nm_by_polarisation": {"at 9° from a": 1.59, "along b": 1.77, "nearly perpendicular to the ab plane": 1.83}, "birefringence_at_long_wavelengths": 0.22, "birefringence_at_589_nm": 0.243, "abbe_number": 28, "onset_of_direct_absorption_at_1_per_μm_eV": 4.58, "onset_above_band_gap_eV": 0.04, "onset_of_direct_absorption_at_10_per_μm_eV": 4.68, "direct_absorption_at_589_nm_per_μm": 0, "efficiency_of_an_ideal_solar_cell_0.5_μm_thick_by_direct_absorption_percent": 0.0}, "ground_state": {"method": "r²SCAN+rVV10", "program": "our DFT code", "energy_above_hull_meV_per_atom": 118, "magnetic_order_without_4f_moments": "none"}, "notes_on_the_results": {"notes": ["Every transition is moved up by 0.87 eV, which makes the least direct gap 4.54 eV, as in HSE06. That is also its band gap.", "The transition across r²SCAN+rVV10's least direct gap, at the zone-boundary point k = (1, 0, 0), is forbidden or nearly so: its Kane energy 2|p|²/m is under 0.01 eV. The first transition at that point whose mean Kane energy is 1 eV or more lies 0.22 eV higher.", "Some polarisation reaches 1 per μm at 4.56 eV, and at 4.92 eV all of them do, a spread of 0.36 eV. The first polarisation lies along c and the last nearly perpendicular to the bc plane, 89° apart.", "Up to 12 eV, the mean ε₂, smoothed by 0.1 eV, has peaks of 2.5 at 4.9 eV, 3.2 at 6.3 eV and 2.5 at 9.0 eV.", "The onsets share the error of HSE06's gap. In our tests on crystals other than halides to which it gave 4 to 6 eV, HSE06 missed 14 measured band gaps by 0.4 eV on average, nearly always too narrow, and 28 edges of absorption by as much, either way."]}, "run_times": {"this_property": ["Our DFT code, HSE06 single point with band energies (80 atoms, 9 k-points, bands at 5 k-points): 9.9 min on 32 vCPUs (AMD EPYC).", "Our DFT code, r²SCAN+rVV10 single point with independent-particle optics (80 atoms, 25 k-points, 414 bands, k·p interpolation between the k-points): 88 s on 16 vCPUs (AMD EPYC).", "Our DFT code, r²SCAN+rVV10 single point with independent-particle optics (80 atoms, 25 k-points, 1 k-point for the optics, 147 empty bands): 67 s on 16 vCPUs (AMD EPYC).", "Together these used 6.0 vCPU-hours."]}}